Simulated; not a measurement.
{"formula": "Hf2Ta4C3P3", "space_group": "C2/c", "property": "Bader charges", "method": {"name": "r²SCAN, with Bader's analysis of the density", "program": "our DFT code", "known_error": "In our tests on over 100 crystals, our DFT code's and VASP's mean charges of an element differed by 0.01 e in the median, and by about 0.3 e at most, in perchlorates, where our DFT code's match a calculation with all the electrons."}, "notes": ["A Bader charge is not an oxidation state: in a salt it's usually smaller, and in an alloy it also counts how the atoms share the space.", "Our own script averages the atoms' charges, and gives any maximum of the density on a bond between two like atoms of a non-metal or metalloid to those atoms.", "Electrons between the atoms, as in an electride, count as an atom's unless the density has a maximum there.", "The values leave out spin–orbit coupling."], "values": {"mean_charges_e": {"Hf": 1.85, "Ta": 1.68, "C": -2.04, "P": -1.43}, "mean_basin_volumes_Å3": {"Hf": 11.6, "Ta": 12.3, "C": 12.4, "P": 19.1}}, "structure": {"cell": {"a": 9.961, "b": 5.756, "c": 12.118, "beta": 105.89}, "sites": [["Hf", "8f", 0.0475, 0.0824, 0.8947], ["Ta", "8f", 0.1163, 0.4153, 0.0987], ["Ta", "8f", 0.2178, 0.4174, 0.4013], ["C", "4c", 0.25, 0.25, 0], ["C", "8f", 0.0838, 0.2515, 0.5], ["P", "4e", 0, 0.5738, 0.25], ["P", "8f", 0.1717, 0.0885, 0.2503]], "relaxed_in": "r²SCAN", "starting_structure": "a calculated one from the Open Quantum Materials Database"}, "ground_state": {"method": "r²SCAN", "program": "our DFT code", "energy_above_hull_meV_per_atom": 14, "magnetic_order": "none"}, "run_times": {"this_property": ["Our DFT code, r²SCAN single point with Bader charges (24 atoms, 288 k-points): 58 s on 16 vCPUs (Intel Xeon)."]}}